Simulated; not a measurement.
{"formula": "TiFe4P2", "space_group": "P4_2/mnm", "property": "orbital make-up of the electronic states", "method": {"name": "r²SCAN, with Löwdin's projections of the states", "program": "our DFT code", "known_error": "In our tests on 61 crystals, our DFT code and VASP agreed within 0.05 eV on a centre and 1 point on a share nine times in ten, but another choice of orbitals often changes a share by 10 to 60% of itself, and typically moves a centre by 0.1 eV, or by 0.3 for an early metal's d and 0.7 for a metal's p."}, "notes": ["Our DFT code projects the states on free atoms' orbitals, made orthogonal by Löwdin's method, and our own script averages over energy, so counts and shares are approximate.", "A shell's centre is the mean energy of the middle 80% of its filled states, over all its element's atoms, and its marks are the means around their 10% and 90% points. Its count includes its share of the bonds, so a formally empty shell has one too.", "Energies are from the Fermi level, and states are counted down to −12 eV, or −17 for Ti 3d and P 3p. A shell may have gaps between its marks, so its centre is a mean and needn't be a level. Weight in a distant band can pull a mark far out, and the centre too.", "Densities of states are of both spins, and are converged to about 5%, except beside narrow peaks and in dips. Those at the Fermi level are averaged over about 0.1 eV, so beside a steep edge they take in its tail.", "The rest of the states lies in shells that aren't named, such as most elements' outer s, or in no orbital, as between the atoms. Most metals' empty p shells aren't projected on, so their neighbours' counts and shares take in part of that weight.", "The remaining notes are on the crystal's structure and ground state.", "r²SCAN puts the magnetic metals Cr, Fe and Co too low in energy beside many of their compounds, so one that has been made can seem unstable, most of all where that element is among its competing phases.", "r²SCAN can give a metal moments that are too large, or that the real one lacks, and can choose the wrong order."], "structure": {"cell": {"a": 6.938, "c": 3.568}, "sites": [["Ti", "2a", 0, 0, 0], ["Fe", "8i", 0.1601, 0.5922, 0], ["P", "4f", 0.296, 0.296, 0]], "relaxed_in": "r²SCAN", "starting_structure": "a calculated one from the Alexandria database"}, "values": {"filled_shells": {"Ti 3d": {"electrons_per_atom": 3.0, "centre_eV": -2.16, "lower_mark_eV": -6.1, "upper_mark_eV": -0.4}, "Fe 3d": {"electrons_per_atom": 6.8, "centre_eV": -2.74, "lower_mark_eV": -5.2, "upper_mark_eV": -0.8}, "P 3p": {"electrons_per_atom": 3.9, "centre_eV": -5.37, "lower_mark_eV": -7.2, "upper_mark_eV": -2.0}}, "states_at_the_fermi_level_per_eV_per_atom": 0.64, "mean_states_per_eV_per_atom_in_ranges_from_the_fermi_level": {"−1.5 to 0 eV": 0.79, "−0.3 to 0 eV": 0.65, "0 to 0.3 eV": 0.63, "0 to 1.5 eV": 0.79}, "shares_at_the_fermi_level_percent": {"Fe 3d": 67, "Ti 3d": 19, "P 3p": 7, "the rest": 7}, "states_at_the_fermi_level_per_eV_per_atom_of_its_element": {"Ti 3d": 0.86, "Fe 3d": 0.75, "P 3p": 0.16}}, "ground_state": {"method": "r²SCAN", "program": "our DFT code", "energy_above_hull_meV_per_atom": 96, "magnetic_order": "ferromagnetic"}, "notes_on_the_results": {"notes": ["Within 1.5 eV of the Fermi level the density of states, per eV and atom and averaged over about 0.1 eV, is highest (1.44) at the upper end of that range. Within 1.5 eV of the Fermi level it is lowest (0.55) at −0.55 eV."]}, "run_times": {"this_property": ["Our DFT code, r²SCAN single point with density of states (14 atoms, 250 k-points, 1,800-point k-mesh for the density of states, spin-polarised): 66 s on 16 vCPUs (Intel Xeon)."]}}